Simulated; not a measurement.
{"formula": "Rb2MgBrCl3", "space_group": "Immm", "property": "refractive index and optical absorption", "method": {"name": "r²SCAN+rVV10 by independent particles, moved to HSE06's gap, without excitons, local fields, phonons or spin–orbit coupling", "program": "dft", "known_error": "In our tests on 54 crystals with direct gaps over 1.2 eV, it missed the refractive index measured below the gap by 3% on average, while Abbe numbers were about a quarter too high, and absorption near the edge was often only half the measured."}, "notes": ["The onsets rest on HSE06's gap, which is too narrow in such halides, and leave out excitons, which lower a real edge and so take back part of that error. In our tests on five, that gap lay from 1.5 eV under the measured edge of absorption to 0.3 above it.", "The remaining notes are on the crystal's structure and ground state.", "The gap of a halide in r²SCAN+rVV10 is typically 25 to 35% too narrow, by our tests."], "values": {"refractive_index_at_long_wavelengths": 1.64, "electronic_permittivity": 2.68, "refractive_index_at_589_nm": 1.66, "refractive_index_at_589_nm_by_polarisation": {"along a": 1.65, "along b": 1.67, "along c": 1.66}, "birefringence_at_long_wavelengths": 0.013, "birefringence_at_589_nm": 0.014, "abbe_number": 47, "onset_of_direct_absorption_at_1_per_μm_eV": 6.19, "onset_above_band_gap_eV": 0.4, "onset_of_direct_absorption_at_10_per_μm_eV": 6.85, "direct_absorption_at_589_nm_per_μm": 0, "efficiency_of_an_ideal_solar_cell_0.5_μm_thick_by_direct_absorption_percent": 0.0}, "structure": {"cell": {"a": 4.965, "b": 5.226, "c": 16.144}, "sites": [["Rb", "4i", 0, 0, 0.3546], ["Mg", "2a", 0, 0, 0], ["Br", "2d", 0.5, 0, 0.5], ["Cl", "2b", 0, 0.5, 0.5], ["Cl", "4i", 0, 0, 0.1553]], "relaxed_in": "r²SCAN+rVV10", "starting_structure": "a calculated one from the Alexandria database"}, "ground_state": {"method": "r²SCAN+rVV10", "program": "dft", "energy_above_hull_meV_per_atom": 40, "magnetic_order": "none"}, "notes_on_the_results": {"notes": ["Every transition is moved up by 0.64 eV, which makes the least direct gap 6.13 eV, as in HSE06. The band gap in HSE06 is 5.79 eV, and without phonons nothing is absorbed between the two.", "The transition across r²SCAN+rVV10's least direct gap, at Γ, is allowed: its Kane energy 2|p|²/m is 2.97 eV, as a mean over polarisations (0.00 along a, 8.9 along b and 0.00 along c). Another strong transition lies only 0.10 eV higher, and isn't counted.", "Some polarisation reaches 1 per μm at 6.14 eV, and at 6.24 eV all of them do, a spread of 0.10 eV. By axis, it is first reached at 6.23 eV along a, 6.14 eV along b and 6.24 eV along c.", "Up to 13 eV, the mean ε₂, smoothed by 0.1 eV, has a peak of 4.9 at 9.8 eV."]}, "run_times": {"this_property": ["HSE06 single point with band energies (7 atoms, 32 k-points, bands at 4 k-points): 13 s on 16 vCPUs (Intel Xeon).", "r²SCAN+rVV10 single point with independent-particle optics (7 atoms, 120 k-points, 60-point k-mesh for the optics, 66 bands, k·p interpolation between the k-points): 48 s on 4 vCPUs (Intel Xeon).", "r²SCAN+rVV10 single point with independent-particle optics (7 atoms, 120 k-points, 1 k-point for the optics, 21 empty bands): 31 s on 4 vCPUs (Intel Xeon).", "Together these used 8.7 vCPU-minutes."]}}